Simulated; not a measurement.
{"formula": "Pd5AgZn6", "space_group": "Cmmm", "property": "orbital make-up of the electronic states", "method": {"name": "r²SCAN, with Löwdin's projections of the states", "program": "our DFT code", "known_error": "In our tests on 61 crystals, our DFT code and VASP agreed within 0.05 eV on a centre and 1 point on a share nine times in ten, but another choice of orbitals often changes a share by 10 to 60% of itself, and typically moves a centre by 0.1 eV, or by 0.3 for an early metal's d and 0.7 for a metal's p."}, "notes": ["Our DFT code projects the states on free atoms' orbitals, made orthogonal by Löwdin's method, and our own script averages over energy, so counts and shares are approximate.", "A shell's centre is the mean energy of the middle 80% of its filled states, over all its element's atoms, and its marks are the means around their 10% and 90% points. Its count includes its share of the bonds, so a formally empty shell has one too.", "In our tests against measurement (in arXiv:1505.05245 and arXiv:2007.11150), r²SCAN put the d states of Zn and Cd 1.6 to 3.2 eV too high.", "Energies are from the Fermi level, and states are counted down to −12 eV, or −17 for Zn 3d. A shell may have gaps between its marks, so its centre is a mean and needn't be a level. Weight in a distant band can pull a mark far out, and the centre too.", "Densities of states are of both spins, and are converged to about 5%, except beside narrow peaks and in dips. Those at the Fermi level are averaged over about 0.1 eV, so beside a steep edge they take in its tail."], "caution": "Some of these results are doubtful; see the notes after them.", "values": {"filled_shells": {"Pd 4d": {"electrons_per_atom": 9.6, "centre_eV": -3.39, "lower_mark_eV": -5.6, "upper_mark_eV": -2.1}, "Ag 4d": {"electrons_per_atom": 9.8, "centre_eV": -5.63, "lower_mark_eV": -7.2, "upper_mark_eV": -3.9}, "Zn 3d": {"electrons_per_atom": 10.0, "centre_eV": -7.63, "lower_mark_eV": -8.0, "upper_mark_eV": -6.8}}, "states_at_the_fermi_level_per_eV_per_atom": 0.24, "mean_states_per_eV_per_atom_in_ranges_from_the_fermi_level": {"−1.5 to 0 eV": 0.24, "−0.3 to 0 eV": 0.22, "0 to 0.3 eV": 0.29, "0 to 1.5 eV": 0.3}, "shares_at_the_fermi_level_percent": {"Pd 4d": 22, "Ag 4d": 2, "Zn 3d": 1, "the rest": 76}, "states_at_the_fermi_level_per_eV_per_atom_of_its_element": {"Pd 4d": 0.12, "Ag 4d": 0.043, "Zn 3d": 0.006}}, "structure": {"cell": {"a": 4.033, "b": 12.103, "c": 6.973}, "sites": [["Pd", "2a", 0, 0, 0], ["Pd", "4i", 0, 0.334, 0], ["Pd", "4j", 0, 0.3351, 0.5], ["Ag", "2d", 0, 0, 0.5], ["Zn", "4l", 0, 0.5, 0.2417], ["Zn", "8n", 0, 0.1699, 0.2464]], "relaxed_in": "r²SCAN", "starting_structure": "a calculated one from the Alexandria database"}, "ground_state": {"method": "r²SCAN", "program": "our DFT code", "energy_above_hull_meV_per_atom": 17, "magnetic_order": "none"}, "notes_on_the_results": {"notes": ["Within 1.5 eV of the Fermi level the density of states, per eV and atom and averaged over about 0.1 eV, is highest (0.38) at +0.35 eV. Within 1.5 eV of the Fermi level it is lowest (0.21) at −0.65 eV.", "The rest of the states lies in shells that aren't named, such as most elements' outer s, or in no orbital, as between the atoms. At the Fermi level it is so large that the named shells are a poor description. Most metals' empty p shells aren't projected on, so their neighbours' counts and shares take in part of that weight.", "The remaining notes are on the crystal's structure and ground state.", "The crystal's relaxation moved far from the starting structure."]}, "run_times": {"this_property": ["Our DFT code, r²SCAN single point with density of states (12 atoms, 405 k-points, 2,890-point k-mesh for the density of states): 42 s on 16 vCPUs (AMD EPYC)."]}}